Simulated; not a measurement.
{"formula": "MoCo2", "space_group": "Cmcm", "property": "relaxed structure and formation energy", "method": {"name": "r²SCAN", "program": "dft", "known_error": "On magnetic metals in our tests, it missed measured formation enthalpies by 0.08 eV per atom and volumes by 2% on average. Its competing phases and elements may have used any of our builds. Put on one zero, their energies agreed within 0.13 meV per atom in nine of ten, but about one magnetic run in fifty ended in another state."}, "notes": ["A learned potential took the relaxation's first steps, and DFT finished it. No distortion of lower symmetry was looked for, except any that an order of spins or orbitals brings, so the crystal may be unstable against one.", "The hull is built from a list of measured and predicted phases of these elements, in the same method. Most of those were relaxed by a learned potential and then loosely by DFT, which in a few left the potential's cell as it was.", "In our tests the cohesive energies of 22 transition metals missed by 0.4 eV per atom on average, and a compound carries its elements' errors in proportion.", "The states at the Fermi level are averaged over about 0.1 eV.", "A label such as Co1 counts that element's sites, in the structure's order.", "The formation energy is relative to bcc Mo and ferromagnetic fcc Co (lower in r²SCAN than its usual form).", "r²SCAN puts the magnetic metals Cr, Fe and Co too low in energy beside many of their compounds, so one that has been made can seem unstable, most of all where that element is among its competing phases. In our tests, the formation energies of CoSb, Co₂P, Zr₂Co, HfCo₂, FeGe, FeSi and Cr₃Si lay about 0.1 to 0.2 eV per atom above measured ones, but those of Pt's alloys with Cr or Fe (CrPt₃, FePt, FePt₃ and Fe₃Pt) lay about as far below.", "r²SCAN can give a metal moments that are too large, or that the real one lacks, and can choose the wrong order."], "caution": "Some of these results are doubtful; see the notes after them.", "structure": {"cell": {"a": 2.675, "b": 13.097, "c": 4.199}, "sites": [["Mo", "4c", 0, 0.1089, 0.25], ["Co", "4c", 0, 0.4414, 0.25], ["Co", "4c", 0, 0.7784, 0.25]], "relaxed_in": "r²SCAN", "before_relaxation": {"source": "a calculated one from the Alexandria database", "space_group": "Cmcm", "cell": {"a": 2.607, "b": 13.459, "c": 4.159}, "sites": [["Mo", "4c", 0, 0.1111, 0.25], ["Co", "4c", 0, 0.4437, 0.25], ["Co", "4c", 0, 0.7795, 0.25]]}}, "values": {"formation_energy_eV_per_atom": 0.177, "energy_above_hull_meV_per_atom": 177, "cohesive_energy_eV_per_atom": 4.85, "band_gap_eV": 0.0, "states_at_fermi_level_per_eV_per_atom": 0.55, "unenhanced_sommerfeld_coefficient_mJ_per_K2_per_mol_of_atoms": 1.29, "density_g_per_cm3": 9.65, "volume_Å3_per_atom": 12.26, "magnetic_order": "antiferromagnetic", "kind_of_order_is_decided_in_this_method": true, "net_moment_μB_per_formula_unit": 0.0, "dimensions_of_bonding": 3, "is_polar": false, "nearest_neighbours_Å": {"Co–Co": 2.52, "Mo–Co": 2.57}, "neighbours": {"Mo": "10 Co (4 at 2.57, 4 at 2.58 and 2 at 2.59 Å) and 2 Mo at 2.67 Å [anticuboctahedron]", "Co1": "6 Co (2 at 2.52, 2 at 2.60 and 2 at 2.67 Å) and 6 Mo (2 at 2.57 and 4 at 2.58 Å) [anticuboctahedron]", "Co2": "8 Co (2 at 2.52, 4 at 2.60 and 2 at 2.67 Å) and 4 Mo (2 at 2.57 and 2 at 2.59 Å) [anticuboctahedron]"}, "lowest_mixture_of_other_formulas": [{"formula": "Co", "share_of_atoms": 0.667}, {"formula": "Mo", "share_of_atoms": 0.333}], "energy_above_that_mixture_meV_per_atom": 177}, "notes_on_the_results": {"notes": ["Another structure of this formula, one built by analogy with a form of MoFe₂, in space group P6_3/mmc, lies 111 meV per atom below the crystal. That structure has a formation energy of 0.066 eV per atom and 12.2 Å³ per atom, and is listed with 12 atoms in its primitive cell. On its own mesh of k-points, that structure's gap is zero in r²SCAN.", "In its magnetic order, a distortion strains the crystal by up to 0.8% and shifts atoms by up to 0.02 Å, which is averaged out in the structure that is given."]}, "run_times": {"relaxation_and_ground_state": ["The learned potential PET-OMat, first guess at the structure, which DFT may not use (6 atoms): 13 s on 4 vCPUs (AMD EPYC).", "r²SCAN single point, 17 runs: from 6 s (6 atoms, 120 k-points, spin-polarised) to 47 s (6 atoms, 1,260 k-points, spin-polarised) on 4 vCPUs, summing to 4.3 min.", "r²SCAN single point, 12 runs (12 atoms, spin-polarised): from 6 s (240 k-points, light settings) to 30 s (640 k-points) on 16 vCPUs, summing to 2.8 min.", "r²SCAN single point, 2 runs (12 atoms, 640 k-points, spin-polarised): 3 s each on one H100 GPU.", "r²SCAN relaxation, 5 runs (spin-polarised): from 27 s (6 atoms, 560 k-points, 6 steps) to 56 s (12 atoms, 320 k-points, 8 steps) on 4 vCPUs, summing to 3.5 min.", "r²SCAN relaxation (12 atoms, 252 k-points, spin-polarised, 9 steps): 5 s on one H100 GPU.", "r²SCAN relaxation, 2 runs (12 atoms, spin-polarised): 23 s (252 k-points, 8 steps) and 64 s (640 k-points, 6 steps) on 16 vCPUs.", "r²SCAN single point, 6 runs (spin-polarised, light settings): from 1.9 min (6 atoms, 450 k-points) to 7.5 min (12 atoms, 240 k-points) on 4 vCPUs, summing to 23 min.", "r²SCAN single point, 2 runs (12 atoms, spin-polarised, light settings): 74 s (240 k-points) and 84 s (225 k-points) on 16 vCPUs (AMD EPYC).", "r²SCAN single point, with its SCF unconverged (12 atoms, 240 k-points, spin-polarised, light settings): 4.7 min on 4 vCPUs (Intel Xeon Platinum 8488C).", "r²SCAN single point with band energies (12 atoms, 640 k-points, bands at 396 k-points, spin-polarised): 49 s on 16 vCPUs (Intel Xeon).", "Together these used 4.4 vCPU-hours and 12 s of an H100."]}}